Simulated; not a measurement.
{"series": "On β-ZrF₄(-111), one Zr atom takes 4 of an anionic ligand in exchange for the surface's halide", "what_changes": "the ligand", "about": "These values are gathered from the members' own records, and the series may have further members that aren't given here. A pair of members is compared in the methods that have both. The methods disagree on it if two put it in opposite orders, each by more than any stated margin, and it's otherwise too close to tell if one is within that margin. Signs are counted likewise. A percentage is null where the mean size is within the margin. Agreement between methods doesn't show that they're right.", "quantities": [{"quantity": "the energy to take up the last ligand from its acid, in eV", "methods_and_checks": ["A model of a step in thermal atomic layer etching. Materials and reagents are varied systematically, so this pair needn't be a known or workable etch. Each value is the energy of its equation's right side less the left, so a large positive one is a very unfavourable step. What isn't in square brackets is a gas. Each gas is the one written molecule, though some would condense or form dimers, as those of Al and Ga do strongly. Plane-wave PAW DFT, with no zero-point terms. Learned potentials proposed the structures, r²SCAN+rVV10 converged them, and any other method is a single point on those. RPBE has no dispersion term, so can put a state that dispersion binds, as it does a large adsorbed molecule, far too high. This sort missed our check against the temperatures at which chlorosilanes and TiCl₄ begin to etch fluoride powders, which tests only an order. Over 17 cases, the energy of an atom's whole removal from one flat face in r²SCAN+rVV10 put 28 of 38 like pairs (74%) in the measured order, where the mark was 75% and chance gives 50%. Those cases rest on seven slabs, and no other ligand or sort of surface was tested. With two or more ligands on the atom, one search alone can miss a far lower form. "], "members": [{"member": "Br", "note": "[Zr with 3 Br] + HBr → [Zr with 4 Br] + HF. By a learned potential, the surface with 4 Br on its Zr atom and 4 F fewer is metastable by about 0.5 eV.", "r²SCAN+rVV10": 0.86, "HSE06-D3(BJ)": 0.75, "rev-vdW-DF2": 0.94, "RPBE": 1.41, "ωB97M-V": 0.82}, {"member": "CH₃", "note": "[Zr with 3 CH₃] + CH₄ → [Zr with 4 CH₃] + HF. With 3 CH₃, a form with a ligand on a neighbouring atom may lie lower. With 3 CH₃, a ligand is mainly bonded to a neighbouring Zr atom. With 4 CH₃, a form with a ligand on a neighbouring atom may lie lower.", "r²SCAN+rVV10": 3.19, "HSE06-D3(BJ)": 3.03, "rev-vdW-DF2": 3.09, "ωB97M-V": 3.2}, {"member": "Cl", "note": "[Zr with 3 Cl] + HCl → [Zr with 4 Cl] + HF. By a learned potential, the surface with 4 Cl on its Zr atom and 4 F fewer is metastable by about 0.4 eV.", "r²SCAN+rVV10": 0.75, "HSE06-D3(BJ)": 0.71, "rev-vdW-DF2": 0.82, "RPBE": 1.26, "ωB97M-V": 0.71}, {"member": "C₂H₅", "note": "[Zr with 3 C₂H₅] + C₂H₆ → [Zr with 4 C₂H₅] + HF. With 3 C₂H₅, a form with a ligand on a neighbouring atom may lie lower. With 4 C₂H₅, a ligand is mainly bonded to a neighbouring Zr atom. By DFT, the surface with 4 C₂H₅ on its Zr atom and 4 F fewer is metastable by about 0.3 eV.", "r²SCAN+rVV10": 3.15, "HSE06-D3(BJ)": 2.87, "rev-vdW-DF2": 2.99, "ωB97M-V": 3.2}, {"member": "H", "note": "[Zr with 3 H] + H₂ → [Zr with 4 H] + HF. With 3 H, a form with a ligand on a neighbouring atom may lie lower. With 3 H, 2 H lie under the surface, and no way there was calculated. So that state's energy isn't that of binding on top. With 3 H, the Zr atom has moved 3.1 Å from its site. With 4 H, a form with a ligand on a neighbouring atom may lie lower. With 4 H, 2 H lie under the surface, and no way there was calculated. So that state's energy isn't that of binding on top. With 4 H, the Zr atom has moved 3.1 Å from its site.", "r²SCAN+rVV10": 1.91, "HSE06-D3(BJ)": 1.6, "rev-vdW-DF2": 1.77, "RPBE": 1.5, "ωB97M-V": 1.82}, {"member": "HCOO", "note": "[Zr with 3 HCOO] + HCOOH → [Zr with 4 HCOO] + HF. By a learned potential, the surface with 4 HCOO on its Zr atom and 4 F fewer is metastable by about 0.2 eV.", "r²SCAN+rVV10": 0.24, "HSE06-D3(BJ)": 0.06, "ωB97M-V": 0.25}, {"member": "I", "note": "[Zr with 3 I] + HI → [Zr with 4 I] + HF. With 3 I, a form with a ligand on a neighbouring atom may lie lower. With 4 I, the Zr atom has moved 2.9 Å from its site, and is already partly removed. By DFT, the surface with 4 I on its Zr atom and 4 F fewer is metastable by about 0.3 eV.", "r²SCAN+rVV10": 0.91, "HSE06-D3(BJ)": 0.54, "rev-vdW-DF2": 0.63, "RPBE": -0.13, "ωB97M-V": 0.97}, {"member": "NMe₂", "note": "[Zr with 3 NMe₂] + HNMe₂ → [Zr with 4 NMe₂] + HF. With 3 NMe₂, the Zr atom has moved 2.7 Å from its site, and is already partly removed. With 4 NMe₂, the Zr atom has moved 2.6 Å from its site, and is already partly removed. NMe₂ is dimethylamide. By a learned potential, the surface with 3 NMe₂ on its Zr atom and 3 F fewer is metastable by about 0.8 eV.", "r²SCAN+rVV10": 1.38, "HSE06-D3(BJ)": 1.13, "rev-vdW-DF2": 1.2, "RPBE": 1.76, "ωB97M-V": 1.3}, {"member": "OCH₃", "note": "[Zr with 3 OCH₃] + CH₃OH → [Zr with 4 OCH₃] + HF. By a learned potential, the surface with 4 OCH₃ on its Zr atom and 4 F fewer is metastable by about 0.2 eV.", "r²SCAN+rVV10": 0.44, "HSE06-D3(BJ)": 0.46, "rev-vdW-DF2": 0.44, "RPBE": 0.91, "ωB97M-V": 0.43}, {"member": "acac", "note": "[Zr with 3 acac] + Hacac → [Zr with 4 acac] + HF. With 3 acac, the Zr atom has moved 3.1 Å from its site, and is already partly removed. With 4 acac, the Zr atom has moved 2.6 Å from its site, and is already partly removed. acac is acetylacetonate. By a learned potential, the surface with 4 acac on its Zr atom and 4 F fewer is metastable by about 0.5 eV.", "r²SCAN+rVV10": 0.46, "HSE06-D3(BJ)": 0.54, "rev-vdW-DF2": 0.63, "RPBE": 2.27, "ωB97M-V": 0.28}, {"member": "hfac", "note": "[Zr with 3 hfac] + Hhfac → [Zr with 4 hfac] + HF. With 3 hfac, the Zr atom has moved 2.3 Å from its site, and is already partly removed. With 4 hfac, the Zr atom has moved 4.6 Å from its site, and is already partly removed. hfac is hexafluoroacetylacetonate. By a learned potential, the surface with 3 hfac on its Zr atom and 3 F fewer is metastable by about 0.4 eV. Its own record lists a doubt.", "r²SCAN+rVV10": 1.03, "HSE06-D3(BJ)": 0.75, "rev-vdW-DF2": 0.71, "RPBE": 0.1, "ωB97M-V": 1.09}]}, {"quantity": "the energy for the atom to leave with its ligands, in eV", "methods_and_checks": ["A model of a step in thermal atomic layer etching. Materials and reagents are varied systematically, so this pair needn't be a known or workable etch. Each value is the energy of its equation's right side less the left, so a large positive one is a very unfavourable step. What isn't in square brackets is a gas. Each gas is the one written molecule, though some would condense or form dimers, as those of Al and Ga do strongly. Plane-wave PAW DFT, with no zero-point terms. Learned potentials proposed the structures, r²SCAN+rVV10 converged them, and any other method is a single point on those. RPBE has no dispersion term, so can put a state that dispersion binds, as it does a large adsorbed molecule, far too high. This sort missed our check against the temperatures at which chlorosilanes and TiCl₄ begin to etch fluoride powders, which tests only an order. Over 17 cases, the energy of an atom's whole removal from one flat face in r²SCAN+rVV10 put 28 of 38 like pairs (74%) in the measured order, where the mark was 75% and chance gives 50%. Those cases rest on seven slabs, and no other ligand or sort of surface was tested. With two or more ligands on the atom, one search alone can miss a far lower form. "], "members": [{"member": "Br", "note": "[Zr with 4 Br] → [vacancy] + ZrBr₄. By a learned potential, the surface with 4 Br on its Zr atom and 4 F fewer is metastable by about 0.5 eV.", "r²SCAN+rVV10": 1.26, "HSE06-D3(BJ)": 1.23, "rev-vdW-DF2": 0.53, "RPBE": -1.85, "ωB97M-V": 1.37}, {"member": "CH₃", "note": "[Zr with 4 CH₃] → [vacancy] + Zr(CH₃)₄. With 4 CH₃, a form with a ligand on a neighbouring atom may lie lower.", "r²SCAN+rVV10": 1.39, "HSE06-D3(BJ)": 1.23, "rev-vdW-DF2": 0.78, "ωB97M-V": 1.31}, {"member": "Cl", "note": "[Zr with 4 Cl] → [vacancy] + ZrCl₄. By a learned potential, the surface with 4 Cl on its Zr atom and 4 F fewer is metastable by about 0.4 eV.", "r²SCAN+rVV10": 1.53, "HSE06-D3(BJ)": 1.35, "rev-vdW-DF2": 0.81, "RPBE": -1.48, "ωB97M-V": 1.61}, {"member": "C₂H₅", "note": "[Zr with 4 C₂H₅] → [vacancy] + Zr(C₂H₅)₄. With 4 C₂H₅, a ligand is mainly bonded to a neighbouring Zr atom. By DFT, the surface with 4 C₂H₅ on its Zr atom and 4 F fewer is metastable by about 0.3 eV.", "r²SCAN+rVV10": 1.81, "HSE06-D3(BJ)": 1.72, "rev-vdW-DF2": 1.19, "ωB97M-V": 1.69}, {"member": "H", "note": "[Zr with 4 H] → [vacancy] + ZrH₄. With 4 H, a form with a ligand on a neighbouring atom may lie lower. With 4 H, 2 H lie under the surface, and no way there was calculated. So that state's energy isn't that of binding on top. With 4 H, the Zr atom has moved 3.1 Å from its site.", "r²SCAN+rVV10": 4.48, "HSE06-D3(BJ)": 4.59, "rev-vdW-DF2": 4.21, "RPBE": 3.25, "ωB97M-V": 4.15}, {"member": "HCOO", "note": "[Zr with 4 HCOO] → [vacancy] + Zr(HCOO)₄. By a learned potential, the surface with 4 HCOO on its Zr atom and 4 F fewer is metastable by about 0.2 eV.", "r²SCAN+rVV10": 3.3, "HSE06-D3(BJ)": 3.15, "rev-vdW-DF2": 2.59, "RPBE": 0.33, "ωB97M-V": 3.32}, {"member": "I", "note": "[Zr with 4 I] → [vacancy] + ZrI₄. With 4 I, the Zr atom has moved 2.9 Å from its site, and is already partly removed. By DFT, the surface with 4 I on its Zr atom and 4 F fewer is metastable by about 0.3 eV.", "r²SCAN+rVV10": 1.15, "HSE06-D3(BJ)": 1.5, "rev-vdW-DF2": 0.82, "RPBE": -0.42, "ωB97M-V": 1.23}, {"member": "NMe₂", "note": "[Zr with 4 NMe₂] → [vacancy] + Zr(NMe₂)₄. With 4 NMe₂, the Zr atom has moved 2.6 Å from its site, and is already partly removed. By a learned potential, the surface with 4 NMe₂ on its Zr atom and 4 F fewer is metastable by about 0.3 eV.", "r²SCAN+rVV10": 2.78, "HSE06-D3(BJ)": 2.76, "rev-vdW-DF2": 2.25, "RPBE": -0.47, "ωB97M-V": 2.81}, {"member": "OCH₃", "note": "[Zr with 4 OCH₃] → [vacancy] + Zr(OCH₃)₄. By a learned potential, the surface with 4 OCH₃ on its Zr atom and 4 F fewer is metastable by about 0.2 eV.", "r²SCAN+rVV10": 3.45, "HSE06-D3(BJ)": 2.96, "rev-vdW-DF2": 2.64, "RPBE": -0.02, "ωB97M-V": 3.42}, {"member": "acac", "note": "[Zr with 4 acac] → [vacancy] + Zr(acac)₄. With 4 acac, the Zr atom has moved 2.6 Å from its site, and is already partly removed. By a learned potential, the surface with 4 acac on its Zr atom and 4 F fewer is metastable by about 0.5 eV.", "r²SCAN+rVV10": 2.67, "HSE06-D3(BJ)": 2.46, "rev-vdW-DF2": 1.91, "RPBE": -1.88, "ωB97M-V": 2.77}, {"member": "hfac", "note": "[Zr with 4 hfac] → [vacancy] + Zr(hfac)₄. With 4 hfac, the Zr atom has moved 4.6 Å from its site, and is already partly removed. Its own record lists a doubt.", "r²SCAN+rVV10": 1.21, "HSE06-D3(BJ)": 1.1, "rev-vdW-DF2": 0.83, "RPBE": -0.85, "ωB97M-V": 1.07}]}, {"quantity": "the energy of the whole removal from this site, in eV", "methods_and_checks": ["A model of a step in thermal atomic layer etching. Materials and reagents are varied systematically, so this pair needn't be a known or workable etch. Each value is the energy of its equation's right side less the left, so a large positive one is a very unfavourable step. What isn't in square brackets is a gas. Each gas is the one written molecule, though some would condense or form dimers, as those of Al and Ga do strongly. Plane-wave PAW DFT, with no zero-point terms. Learned potentials proposed the structures, r²SCAN+rVV10 converged them, and any other method is a single point on those. RPBE has no dispersion term, so can put a state that dispersion binds, as it does a large adsorbed molecule, far too high. This sort missed our check against the temperatures at which chlorosilanes and TiCl₄ begin to etch fluoride powders, which tests only an order. Over 17 cases, the energy of an atom's whole removal from one flat face in r²SCAN+rVV10 put 28 of 38 like pairs (74%) in the measured order, where the mark was 75% and chance gives 50%. Those cases rest on seven slabs, and no other ligand or sort of surface was tested. With two or more ligands on the atom, one search alone can miss a far lower form. "], "members": [{"member": "Br", "note": "[surface] + 4 HBr → [vacancy] + ZrBr₄ + 4 HF.", "HSE06-D3(BJ)": 2.82, "rev-vdW-DF2": 2.87, "RPBE": 1.46, "ωB97M-V": 3.59}, {"member": "CH₃", "note": "[surface] + 4 CH₄ → [vacancy] + Zr(CH₃)₄ + 4 HF.", "r²SCAN+rVV10": 12.75, "HSE06-D3(BJ)": 11.94, "rev-vdW-DF2": 11.84, "RPBE": 10.3, "ωB97M-V": 12.58}, {"member": "Cl", "note": "[surface] + 4 HCl → [vacancy] + ZrCl₄ + 4 HF.", "r²SCAN+rVV10": 3.53, "HSE06-D3(BJ)": 2.97, "rev-vdW-DF2": 2.91, "ωB97M-V": 3.62}, {"member": "C₂H₅", "note": "[surface] + 4 C₂H₆ → [vacancy] + Zr(C₂H₅)₄ + 4 HF.", "r²SCAN+rVV10": 13.04, "HSE06-D3(BJ)": 12.26, "rev-vdW-DF2": 12.11, "RPBE": 10.87, "ωB97M-V": 12.93}, {"member": "H", "note": "[surface] + 4 H₂ → [vacancy] + ZrH₄ + 4 HF.", "r²SCAN+rVV10": 12.43, "HSE06-D3(BJ)": 11.36, "rev-vdW-DF2": 11.58, "RPBE": 9.64, "ωB97M-V": 11.92}, {"member": "HCOO", "note": "[surface] + 4 HCOOH → [vacancy] + Zr(HCOO)₄ + 4 HF.", "r²SCAN+rVV10": 3.48, "HSE06-D3(BJ)": 3.31, "rev-vdW-DF2": 3.06, "RPBE": 2.37, "ωB97M-V": 3.43}, {"member": "I", "note": "[surface] + 4 HI → [vacancy] + ZrI₄ + 4 HF.", "r²SCAN+rVV10": 3.89, "HSE06-D3(BJ)": 3.16, "rev-vdW-DF2": 3.34, "RPBE": 1.92, "ωB97M-V": 4.12}, {"member": "NMe₂", "note": "[surface] + 4 HNMe₂ → [vacancy] + Zr(NMe₂)₄ + 4 HF.", "r²SCAN+rVV10": 7.66, "HSE06-D3(BJ)": 7.05, "rev-vdW-DF2": 6.73, "RPBE": 5.86, "ωB97M-V": 7.67}, {"member": "OCH₃", "note": "[surface] + 4 CH₃OH → [vacancy] + Zr(OCH₃)₄ + 4 HF.", "r²SCAN+rVV10": 4.68, "HSE06-D3(BJ)": 4.15, "rev-vdW-DF2": 3.84, "RPBE": 2.65, "ωB97M-V": 4.58}, {"member": "acac", "note": "[surface] + 4 Hacac → [vacancy] + Zr(acac)₄ + 4 HF.", "r²SCAN+rVV10": 2.81, "HSE06-D3(BJ)": 2.59, "rev-vdW-DF2": 2.46, "RPBE": 2.5, "ωB97M-V": 2.47}, {"member": "hfac", "note": "[surface] + 4 Hhfac → [vacancy] + Zr(hfac)₄ + 4 HF. Its own record lists a doubt.", "r²SCAN+rVV10": 2.14, "HSE06-D3(BJ)": 2.01, "rev-vdW-DF2": 1.82, "RPBE": 1.93, "ωB97M-V": 1.95}]}, {"quantity": "the energy of the whole removal from the bulk crystal, in eV", "methods_and_checks": ["A model of a step in thermal atomic layer etching. Materials and reagents are varied systematically, so this pair needn't be a known or workable etch. Each value is the energy of its equation's right side less the left, so a large positive one is a very unfavourable step. What isn't in square brackets is a gas. Each gas is the one written molecule, though some would condense or form dimers, as those of Al and Ga do strongly. Plane-wave PAW DFT, with no zero-point terms. Learned potentials proposed the structures, r²SCAN+rVV10 converged them, and any other method is a single point on those. RPBE has no dispersion term, so can put a state that dispersion binds, as it does a large adsorbed molecule, far too high. This sort missed our check against the temperatures at which chlorosilanes and TiCl₄ begin to etch fluoride powders, which tests only an order. Over 17 cases, the energy of an atom's whole removal from one flat face in r²SCAN+rVV10 put 28 of 38 like pairs (74%) in the measured order, where the mark was 75% and chance gives 50%. Those cases rest on seven slabs, and no other ligand or sort of surface was tested. With two or more ligands on the atom, one search alone can miss a far lower form. "], "members": [{"member": "Br", "note": "[Zr's share of the crystal] + 4 HBr → ZrBr₄ + 4 HF.", "r²SCAN+rVV10": 3.28, "HSE06-D3(BJ)": 2.69, "rev-vdW-DF2": 2.74, "RPBE": 1.31, "ωB97M-V": 3.47}, {"member": "CH₃", "note": "[Zr's share of the crystal] + 4 CH₄ → Zr(CH₃)₄ + 4 HF.", "r²SCAN+rVV10": 12.6, "HSE06-D3(BJ)": 11.81, "rev-vdW-DF2": 11.71, "RPBE": 10.15, "ωB97M-V": 12.45}, {"member": "Cl", "note": "[Zr's share of the crystal] + 4 HCl → ZrCl₄ + 4 HF.", "r²SCAN+rVV10": 3.38, "HSE06-D3(BJ)": 2.84, "rev-vdW-DF2": 2.78, "RPBE": 1.34, "ωB97M-V": 3.5}, {"member": "C₂H₅", "note": "[Zr's share of the crystal] + 4 C₂H₆ → Zr(C₂H₅)₄ + 4 HF.", "r²SCAN+rVV10": 12.89, "HSE06-D3(BJ)": 12.13, "rev-vdW-DF2": 11.98, "RPBE": 10.73, "ωB97M-V": 12.81}, {"member": "H", "note": "[Zr's share of the crystal] + 4 H₂ → ZrH₄ + 4 HF.", "r²SCAN+rVV10": 12.28, "HSE06-D3(BJ)": 11.23, "rev-vdW-DF2": 11.45, "RPBE": 9.5, "ωB97M-V": 11.8}, {"member": "HCOO", "note": "[Zr's share of the crystal] + 4 HCOOH → Zr(HCOO)₄ + 4 HF.", "r²SCAN+rVV10": 3.32, "HSE06-D3(BJ)": 3.17, "rev-vdW-DF2": 2.93, "RPBE": 2.22, "ωB97M-V": 3.31}, {"member": "I", "note": "[Zr's share of the crystal] + 4 HI → ZrI₄ + 4 HF.", "r²SCAN+rVV10": 3.73, "HSE06-D3(BJ)": 3.02, "rev-vdW-DF2": 3.21, "RPBE": 1.78, "ωB97M-V": 4.0}, {"member": "NMe₂", "note": "[Zr's share of the crystal] + 4 HNMe₂ → Zr(NMe₂)₄ + 4 HF.", "r²SCAN+rVV10": 7.51, "HSE06-D3(BJ)": 6.92, "rev-vdW-DF2": 6.59, "RPBE": 5.71, "ωB97M-V": 7.55}, {"member": "OCH₃", "note": "[Zr's share of the crystal] + 4 CH₃OH → Zr(OCH₃)₄ + 4 HF.", "r²SCAN+rVV10": 4.53, "HSE06-D3(BJ)": 4.02, "rev-vdW-DF2": 3.7, "RPBE": 2.5, "ωB97M-V": 4.46}, {"member": "acac", "note": "[Zr's share of the crystal] + 4 Hacac → Zr(acac)₄ + 4 HF.", "r²SCAN+rVV10": 2.66, "HSE06-D3(BJ)": 2.46, "rev-vdW-DF2": 2.33, "RPBE": 2.35, "ωB97M-V": 2.35}, {"member": "hfac", "note": "[Zr's share of the crystal] + 4 Hhfac → Zr(hfac)₄ + 4 HF. Its own record lists a doubt.", "r²SCAN+rVV10": 1.99, "HSE06-D3(BJ)": 1.88, "rev-vdW-DF2": 1.69, "RPBE": 1.78, "ωB97M-V": 1.83}], "agreement": {"margin": 0.03, "all methods but RPBE": {"on_each_member's_sign": {"agree": 11, "disagree": 0}, "on_each_pair's_order": {"agree": 51, "disagree": 3, "too_close_to_tell": 1}}, "all methods": {"on_each_member's_sign": {"agree": 11, "disagree": 0}, "on_each_pair's_order": {"agree": 44, "disagree": 9, "too_close_to_tell": 2}}, "HSE06-D3(BJ) against r²SCAN+rVV10": {"on_each_member's_sign": {"agree": 11, "disagree": 0}, "on_each_pair's_order": {"agree": 53, "disagree": 2}, "mean_difference": -0.545, "mean_absolute_difference_as_percent_of_the_mean_size": 8.8, "mean_absolute_difference_in_changes_between_members_as_percent_of_their_mean_size": 7.2}, "rev-vdW-DF2 against r²SCAN+rVV10": {"on_each_member's_sign": {"agree": 11, "disagree": 0}, "on_each_pair's_order": {"agree": 54, "disagree": 1}, "mean_difference": -0.642, "mean_absolute_difference_as_percent_of_the_mean_size": 10.4, "mean_absolute_difference_in_changes_between_members_as_percent_of_their_mean_size": 6.0}, "ωB97M-V against r²SCAN+rVV10": {"on_each_member's_sign": {"agree": 11, "disagree": 0}, "on_each_pair's_order": {"agree": 53, "disagree": 1, "too_close_to_tell": 1}, "mean_difference": -0.0582, "mean_absolute_difference_as_percent_of_the_mean_size": 2.8, "mean_absolute_difference_in_changes_between_members_as_percent_of_their_mean_size": 5.4}, "RPBE against r²SCAN+rVV10": {"on_each_member's_sign": {"agree": 11, "disagree": 0}, "on_each_pair's_order": {"agree": 45, "disagree": 8, "too_close_to_tell": 2}, "mean_difference": -1.71, "mean_absolute_difference_as_percent_of_the_mean_size": 27.6, "mean_absolute_difference_in_changes_between_members_as_percent_of_their_mean_size": 19.2}}}]}